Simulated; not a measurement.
{"formula": "KHC4O4F2", "space_group": "Pbcm", "property": "band gap", "method": {"name": "HSE06, without phonons or spin–orbit coupling, but for the values that name the coupling", "program": "dft", "known_error": "In our tests on crystals other than halides to which it gave 4 to 6 eV, HSE06 missed 14 measured band gaps by 0.4 eV on average, nearly always too narrow, and 28 edges of absorption by as much, either way."}, "notes": ["HSE06's band edges were sought on its k-mesh, at points where the ground state's bands lie at or near their edges, and where its own levels pointed to a narrower gap. So a place that symmetry doesn't fix is usually taken from those bands, and is only rough.", "Coordinates of k are in the reciprocal axes of the conventional cell."], "structure": {"cell": {"a": 4.547, "b": 8.014, "c": 15.363}, "sites": [["K", "4c", 0.21, 0.25, 0], ["H", "4d", 0.4446, 0.185, 0.25], ["C", "8e", 0.1492, 0.5023, 0.2063], ["C", "8e", 0.3375, 0.5943, 0.1428], ["O", "8e", 0.2785, 0.5788, 0.065], ["O", "8e", 0.4508, 0.1842, 0.1722], ["F", "8e", 0.0504, 0.5949, 0.6673]], "relaxed_in": "r²SCAN+rVV10", "starting_structure": "a measured one from the Crystallography Open Database"}, "values": {"band_gap_eV": 4.38, "gap_type": "indirect, but nearly direct", "valence_top_at": "near k = (0.23, 0, 0)", "conduction_bottom_at": "Γ", "least_direct_gap_eV": 4.4, "least_direct_gap_at": "Γ", "band_gap_with_spin_orbit_eV": 4.38}, "ground_state": {"method": "r²SCAN+rVV10", "program": "dft", "energy_above_hull_meV_per_atom": 270, "band_gap_eV": 3.36, "magnetic_order": "none"}, "notes_on_the_results": {"notes": ["Spin–orbit coupling doesn't change the gap in r²SCAN on this structure, and so is taken not to change HSE06's."]}, "run_times": {"this_property": ["HSE06 single point with band energies (48 atoms, 18 k-points, bands at 7 k-points): 34 s on 32 vCPUs (AMD EPYC).", "r²SCAN single point (48 atoms, 16 k-points): 17 s on 4 vCPUs (AMD EPYC).", "r²SCAN single point (48 atoms, 72 k-points): 15 s on 16 vCPUs (AMD EPYC).", "r²SCAN single point with band energies, 2 runs (48 atoms, 16 k-points): 11 s (bands at 19 k-points) and 24 s (bands at 87 k-points) on 16 vCPUs (AMD EPYC).", "r²SCAN+SOC single point with band energies (48 atoms, 16 k-points, with a search for the band edges over many further k-points): 26 s on 16 vCPUs (AMD EPYC).", "Together these used 40 vCPU-minutes.", "Of these, the runs added for a study of the band edges with spin–orbit coupling (methods run: r²SCAN, r²SCAN+SOC) used 21 vCPU-minutes.", "A calculation may also rest on runs that weren't added for it."]}}